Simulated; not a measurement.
{"formula": "Ni15O28", "space_group": "P-1", "property": "band gap", "method": {"name": "HSE06, without phonons or spin–orbit coupling", "program": "dft", "known_error": "In our tests on 44 magnetic insulators of 3d metals, HSE06 missed the measured gap, mostly an edge of absorption, by 0.7 eV on average, and was usually too wide."}, "notes": ["Whether the gap is direct is left open, since the calculated cell is nearly 28 copies of a smaller one, whose bands it folds together.", "The remaining notes are on the crystal's structure and ground state.", "r²SCAN+U can choose the wrong magnetic order, or give one to a crystal that really has none.", "With a U, an order of the d orbitals can distort a crystal far more than it really does."], "caution": "The crystal's structure or ground state is in some doubt; see the notes after the results.", "structure": {"cell": {"a": 8.083, "b": 9.728, "c": 12.803, "alpha": 95.6, "beta": 92.65, "gamma": 115.28}, "sites": [["Ni", "1a", 0, 0, 0], ["Ni", "1b", 0, 0, 0.5], ["Ni", "1c", 0, 0.5, 0], ["Ni", "1e", 0.5, 0.5, 0], ["Ni", "1f", 0.5, 0, 0.5], ["Ni", "1h", 0.5, 0.5, 0.5], ["Ni", "2i", 0.0712, 0.6451, 0.7153], ["Ni", "2i", 0.0721, 0.6445, 0.2172], ["Ni", "2i", 0.1405, 0.2827, 0.926], ["Ni", "2i", 0.1421, 0.2851, 0.429], ["Ni", "2i", 0.216, 0.9308, 0.6434], ["Ni", "2i", 0.2181, 0.9298, 0.1409], ["Ni", "2i", 0.2839, 0.5694, 0.3577], ["Ni", "2i", 0.2851, 0.5704, 0.8573], ["Ni", "2i", 0.3577, 0.2175, 0.5731], ["Ni", "2i", 0.359, 0.2154, 0.0682], ["Ni", "2i", 0.427, 0.8573, 0.7887], ["Ni", "2i", 0.4288, 0.8543, 0.2836], ["O", "2i", 0.0169, 0.0767, 0.8714], ["O", "2i", 0.0184, 0.0806, 0.3718], ["O", "2i", 0.0467, 0.5593, 0.8453], ["O", "2i", 0.0504, 0.562, 0.3432], ["O", "2i", 0.0918, 0.7169, 0.0864], ["O", "2i", 0.0941, 0.7231, 0.5877], ["O", "2i", 0.1209, 0.2058, 0.0548], ["O", "2i", 0.1251, 0.2076, 0.5573], ["O", "2i", 0.1612, 0.3625, 0.7971], ["O", "2i", 0.1653, 0.3661, 0.3011], ["O", "2i", 0.1908, 0.85, 0.7699], ["O", "2i", 0.1965, 0.8498, 0.2709], ["O", "2i", 0.2353, 0.0076, 0.013], ["O", "2i", 0.2374, 0.4868, 0.9833], ["O", "2i", 0.2593, 0.0126, 0.516], ["O", "2i", 0.2651, 0.4915, 0.4855], ["O", "2i", 0.3046, 0.6483, 0.2286], ["O", "2i", 0.3051, 0.6514, 0.7313], ["O", "2i", 0.3355, 0.1367, 0.7009], ["O", "2i", 0.3359, 0.1331, 0.1947], ["O", "2i", 0.3728, 0.2941, 0.9406], ["O", "2i", 0.3773, 0.2943, 0.4443], ["O", "2i", 0.4045, 0.7674, 0.9252], ["O", "2i", 0.4086, 0.7788, 0.4144], ["O", "2i", 0.4505, 0.9342, 0.1577], ["O", "2i", 0.4545, 0.9475, 0.6475], ["O", "2i", 0.4805, 0.4232, 0.6287], ["O", "2i", 0.4828, 0.4193, 0.1277]], "relaxed_in": "r²SCAN+U (U = 2.4 eV on Ni)", "starting_structure": "a guess, made by putting other elements into another crystal's structure, and relaxing or resizing it with learned potentials"}, "values": {"band_gap_eV": 1.96, "gap_type": null, "least_direct_gap_eV": null, "sizes_of_the_largest_moments_within_atomic_spheres_μB": {"Ni": 1.68, "O": 0.14}}, "ground_state": {"method": "r²SCAN+U", "program": "dft", "energy_above_hull_meV_per_atom": 128, "band_gap_eV": 0.65, "magnetic_order": "ferrimagnetic", "kind_of_order_is_decided_in_this_method": false}, "notes_on_the_results": {"notes": ["The remaining notes are on the crystal's structure and ground state.", "The crystal's relaxation began in space group P-1 with 43 atoms in the primitive cell, and didn't keep that symmetry.", "Against the structure on which the magnetic orders were first compared, the lowest one's relaxation strains the crystal by up to 1.1% and shifts atoms by up to 0.13 Å."]}, "run_times": {"this_property": ["HSE06 single point with band energies (86 atoms, 6 k-points, bands at 3 k-points, spin-polarised): 23 min on 32 vCPUs (AMD EPYC)."]}}